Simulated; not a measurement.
{"formula": "C8H2Ag5N5O9", "space_group": "P-1", "property": "effective masses", "method": {"name": "r²SCAN+rVV10 without spin–orbit coupling or phonons, as the bare bands' conductivity masses, averaged over each edge's carriers at 300 K", "program": "The DFT code and BoltzTraP2 26.3.1", "known_error": "We have no test on bands as narrow as its holes', whose masses depend strongly on the functional, and whose real carriers often hop as small polarons, while in our tests the electrons' masses of 12 semiconductors were 8% off HSE06's."}, "notes": ["A carrier's mass is the harmonic mean over directions.", "The distance to the next band is the least at one k-point, among the states within 0.1 eV of the edge.", "A density-of-states mass gives the effective density of states at 300 K, and can lie under the conductivity mass where a band isn't parabolic.", "Values are capped at 50 mₑ. A heavier mass is only rough, and the interpolation's noise can make it far too light.", "Coordinates of k are in the reciprocal axes of the conventional cell.", "The remaining notes are on the crystal's structure and ground state.", "r²SCAN+rVV10 puts Cu's and Ag's filled d levels too high, so such a compound's gap is typically 0.6 to 1.1 eV too narrow, and can close."], "caution": "Some of these results are doubtful; see the notes after them.", "values": {"electron_mass_mₑ": 1.6, "electron_masses_by_direction_mₑ": {"at 8° from [01−1]": 0.67, "along [011]": 2.5, "normal to the bc plane": "over 50"}, "electron_density_of_states_mass_mₑ": 2.8, "effective_density_of_conduction_states_at_300_K_per_cm3": 1.2e+20, "conduction_bottom_at": "zone-boundary point k = (0.5, 0.5, 0.5)", "distance_to_the_next_conduction_band_eV": 0.22, "hole_mass_mₑ": 8.5, "hole_masses_by_direction_mₑ": {"at 5° from [01−1]": 5.4, "at 3° from a": 8.8, "at 17° from [1−1−1]": 19}, "hole_density_of_states_mass_mₑ": 7.5, "effective_density_of_valence_states_at_300_K_per_cm3": 5.1e+20, "valence_top_at": "zone-boundary point k = (0.5, 0.5, 0)", "distance_to_the_next_valence_band_eV": 0.01}, "structure": {"cell": {"a": 8.452, "b": 8.638, "c": 9.983, "alpha": 79.86, "beta": 77.33, "gamma": 78.07}, "sites": [["Ag", "2i", -0.0004, 0.3441, 0.0857], ["Ag", "2i", 0.0051, 0.9017, 0.637], ["Ag", "2i", 0.1073, 0.9747, 0.8638], ["Ag", "2i", 0.3874, 0.7137, 0.9439], ["Ag", "2i", 0.3959, 0.1135, 0.6737], ["C", "2i", 0.1149, 0.7902, 0.0334], ["C", "2i", 0.1366, 0.6787, 0.129], ["C", "2i", 0.1374, 0.0788, 0.6511], ["C", "2i", 0.1468, 0.5634, 0.2474], ["C", "2i", 0.1785, 0.1972, 0.5685], ["C", "2i", 0.1712, 0.3301, 0.4631], ["C", "2i", 0.2137, 0.5902, 0.3569], ["C", "2i", 0.2282, 0.4706, 0.4658], ["O", "2i", 0.2101, 0.3556, 0.8591], ["O", "2i", 0.2471, 0.0993, 0.0953], ["O", "2i", 0.2861, 0.6456, 0.7026], ["O", "2i", 0.2954, 0.974, 0.296], ["O", "2i", 0.362, 0.409, 0.9887], ["O", "2i", 0.421, 0.7381, 0.5043], ["O", "2i", 0.4762, 0.3065, 0.7991], ["O", "2i", 0.4976, 0.0329, 0.1329], ["O", "2i", 0.5054, 0.2403, 0.3048], ["N", "2i", 0.0892, 0.4277, 0.2523], ["N", "2i", 0.0992, 0.3146, 0.3593], ["N", "2i", 0.3448, 0.0362, 0.1739], ["N", "2i", 0.3497, 0.3563, 0.8811], ["N", "2i", 0.401, 0.7139, 0.6338], ["H", "2i", 0.2539, 0.7021, 0.3531], ["H", "2i", 0.2789, 0.4843, 0.5529]], "relaxed_in": "r²SCAN+rVV10", "starting_structure": "a measured one from the Crystallography Open Database"}, "ground_state": {"method": "r²SCAN+rVV10", "program": "dft", "energy_above_hull_meV_per_atom": 784, "magnetic_order": "none"}, "notes_on_the_results": {"notes": ["Electrons, whose edge lies at the zone-boundary point k = (0.5, 0.5, 0.5): 0.67 mₑ at 8° from [01−1], 2.46 along [011] and 63 normal to the bc plane, with a harmonic mean of 1.57. Their density-of-states mass, with all bands and valleys, is 2.78 mₑ. At the edge's own wavevector, the next band lies 0.37 eV higher. Among the states within 0.1 eV of the edge, that vertical distance falls to about 0.22 eV.", "HSE06 puts the valence top at zone-boundary point k = (0.5, 0, 0.5), so the holes' masses may differ from these.", "The remaining notes are on the crystal's structure and ground state.", "Its volume ends 6% smaller than in the measured structure from which it began."]}, "run_times": {"this_property": ["r²SCAN+rVV10 single point with band energies, 5 runs (58 atoms, 18 k-points): from 26 s (bands at 42 k-points) to 1.8 min (bands at 320 k-points) on 16 vCPUs, summing to 7.0 min.", "BoltzTraP2, band interpolation and Boltzmann transport (58 atoms, 12 bands, 563 irreducible k-points): 6 s on 4 vCPUs (AMD EPYC).", "Together these used 1.9 vCPU-hours."]}}